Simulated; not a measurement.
{"subject": "cubic BN with Zn on 6.25% of the B sites (5.3×10²¹ cm⁻³)", "series": ["Dopants on 6.25% of the B sites of cubic BN (5.3×10²¹ cm⁻³)", "Zn on B in cubic BN"], "host": {"name": "cubic BN", "space_group": "F-43m", "conventional_vectors_ang": {"a": [3.61, 0.0, 0.0], "b": [0.0, 3.61, 0.0], "c": [0.0, 0.0, 3.61]}, "about": "Its lattice was relaxed beforehand in our DFT code, with r²SCAN.", "conduction_edge_at": "X", "valence_edge_at": "Γ"}, "cell": {"about": "One neutral dopant in a periodic cell with the undoped lattice, so the dopants form an ordered array, all of them substitutional, with no pairs, clusters or compensating defects. It doesn't show whether so much can be dissolved, or how much of it would be active in a real sample. In particular, one neutral dopant can't form a negative DX centre by taking another's electron.", "formula": "B15N16Zn", "nearest_dopants_apart_ang": 6.3, "vectors_ang": [[-3.61, 3.61, 3.61], [3.61, -3.61, 3.61], [3.61, 3.61, -3.61]]}, "structure": {"method": "r²SCAN in VASP 6.6.1 (our patched build), on a k-mesh of 4×4×4, shifted off Γ, with our own optimiser. PBEsol first relaxed 6 starts with no symmetry in a cell of 64 atoms: the dopant on its site, with its neighbours moved out or in, with a bond broken in either of two ways, and shaken. r²SCAN then relaxed the lowest few there, each with the symmetry that it nearly had, and the best once more with no symmetry and a bond stretched. The lowest, and up to three others that might be lower at this concentration, were then relaxed in this cell. A form with less symmetry is taken only if it's lower by about 0.03 eV. In r²SCAN, a dopant whose valence differs from the replaced atom's began with a moment, and unless one is given lost it, or was lower without it. A hybrid's own relaxation, which wasn't run, might trap a carrier that this leaves free.", "site": "B site, beside 4 N", "point_group": "-43m", "keeps_the_site's_symmetry": true, "dopant's_move_ang": 0.0, "bonds_ang": ["N 1.808", "N 1.808", "N 1.808", "N 1.808"], "the_replaced_atom's_bonds_ang": ["N 1.563", "N 1.563", "N 1.563", "N 1.563"], "atoms_near_the_dopant_ang": ["Zn 0.000 0.000 0.000", "N 1.044 -1.044 -1.044", "N -1.044 -1.044 1.044", "N -1.044 1.044 -1.044", "N 1.044 1.044 1.044", "B -0.027 -1.828 1.828", "B -0.027 1.828 -1.828", "B -1.828 -0.027 1.828", "B 1.828 1.828 0.027", "B 1.828 0.027 1.828", "B -1.828 1.828 -0.027", "B 0.027 1.828 1.828", "B 0.027 -1.828 -1.828", "B 1.828 -0.027 -1.828", "B 1.828 -1.828 -0.027", "B -1.828 0.027 -1.828", "B -1.828 -1.828 0.027", "N 0.878 -2.704 0.878", "N -2.704 -0.878 -0.878", "N 0.878 0.878 -2.704", "N 2.704 0.878 -0.878", "N 2.704 -0.878 0.878", "N 0.878 2.704 -0.878", "N 0.878 -0.878 2.704", "N -2.704 0.878 0.878", "N -0.878 2.704 0.878", "N -0.878 0.878 2.704", "N -0.878 -0.878 -2.704", "N -0.878 -2.704 -0.878"]}, "lattice_strain": {"method": "r²SCAN in VASP 6.6.1 (our patched build): the doped cell's stress, less the undoped cell's and corrected for the plane waves' cutoff and the forces left on its atoms, over the host's stiffness. This is the strain that would free the cell, to first order, averaged over the dopant's orientations. It includes the free carriers' own effect. The bands below are at the undoped lattice, and the gap's further change is the undoped host's under this strain, in r²SCAN.", "known_error": "Against measured lattices, for 17 dopants in Si, Ge, diamond, GaAs, GaSb and two oxides, the median error in the strain over the dopants' density was 0.25 Å³, or 9%, with every sign right, which passed our check. In those oxides, Nb's in SrTiO₃ was 1% too large, and Sn's in In₂O₃ 37% too small. It has no layered host.", "mean_linear_strain_percent": 1.704, "linear_strain_over_the_dopants'_density_ang3": 3.2, "gap's_further_change_eV": -0.067}, "bands": {"method": "Each method is a self-consistent run in VASP 6.6.1 (our patched build) on the structure above, with a Gaussian smearing of 0.08 eV and no spin–orbit coupling. Our own script unfolds its orbitals by projecting them on the host's Bloch states. A doped cell's band edge is where most of the weight of the host's edge state has gone, so the dopant's own states may lie in the gap beyond it. Where the dopant splits degenerate states, an edge or valley is the mean of those that fold onto one k-point of the cell. Changes are from the same cell with no dopant, and an edge's own shift is against the mean potential at the cores of the host's atoms beyond the dopant's neighbours. A share on an atom is that of the weight within all the atoms' spheres. Carriers count as free where over half of their orbital (or 35%, if that gives a whole number of them) lies on the host's few states nearest the edge, or nearly all on its nearest dozen, and the edge itself holds some. Two filled orbitals that share one such state evenly count as one. The plane waves reach 430 eV, with the PAW files B_GW, N_GW and Zn_GW. Levels are from the doped cell's valence edge, and their ranges are over the k-points that were run. The dopant's own are the states with over a quarter of their weight on it, within the energies that were looked at. For these levels, an edge that isn't well defined is taken as the undoped cell's, aligned by the potential at the cores, or, in a cell with no free carriers or partly filled band, as its lowest empty level, if that is higher.", "known_error": "Which of a dopant's carriers are bound, and its own levels, weren't checked against measurements, and one dopant in a cell can't be a mixture of charge states. Mo on 6.25% of In₂O₃'s In sites has no free electrons here in HSE06, though measured Mo-doped films have 2 to 5×10²⁰ cm⁻³. In our tests on F in ZnO and Al in Si, a cutoff of 620 eV with finer grids moved the meta-GGAs' change of gap, Fermi level and mass by at most 1%. For Al in 54 atoms of Si, a finer k-mesh moved HSE06's by 3%, 1% and under 1%. The array's shape matters. For 147 dopants in two shapes of cell, scaled to one concentration, r²SCAN's change of gap differed by a median of 0.012 eV (28% of it), and for one in ten by over 0.04 eV, or more than its own size.", "HSE06, a screened hybrid": {"k_mesh": "3×3×3, through Γ", "spin": "It was started with a moment, and lost it.", "outcome": "The dopant mixes so strongly with the host's valence band that its holes are neither clearly free nor clearly bound, so they are given no number, Fermi level or mass.", "undoped_gap_eV": 5.787, "conduction_edge": {"shift_eV": 0.238, "weight_kept_percent": 93, "on_the_dopant_percent": 9.2}, "valence_edge": {"note": "It isn't well defined, since the dopant spreads its weight over levels that lie well apart.", "split_between": [{"shift_eV": -1.023, "weight_percent": 29}, {"shift_eV": 0.671, "weight_percent": 62}]}, "impurity_bands_in_the_gap": [{"range_at_its_few_k_points_eV": [-0.22, 0.63], "on_the_dopant_percent": 16, "on_its_neighbours_percent": 41, "can_hold_electrons": 2}], "energies_looked_at_eV": [-1.0, 9.5], "notes": ["Its k-mesh is too coarse to give a wide band's mean level or filling, and may part one such band into several entries."]}, "r²SCAN, a meta-GGA": {"k_mesh": "6×6×6, shifted off Γ", "spin": "It was started with a moment, and lost it.", "outcome": "The dopant mixes so strongly with the host's valence band that its holes are neither clearly free nor clearly bound, so they are given no number, Fermi level or mass.", "undoped_gap_eV": 4.99, "conduction_edge": {"shift_eV": 0.236, "weight_kept_percent": 92, "on_the_dopant_percent": 9.6}, "valence_edge": {"note": "It isn't well defined, since the dopant spreads its weight over levels that lie well apart.", "split_between": [{"shift_eV": -0.973, "weight_percent": 30}, {"shift_eV": 0.512, "weight_percent": 61}]}, "impurity_bands_in_the_gap": [{"mean_eV": 0.14, "range_eV": [-0.21, 0.51], "filled_percent": 60, "on_the_dopant_percent": 18, "on_its_neighbours_percent": 41, "can_hold_electrons": 2}], "energies_looked_at_eV": [-1.3, 8.7]}, "TASK, a meta-GGA made for band gaps": {"k_mesh": "6×6×6, shifted off Γ", "spin": "It was started with a moment, and lost it.", "outcome": "The dopant mixes so strongly with the host's valence band that its holes are neither clearly free nor clearly bound, so they are given no number, Fermi level or mass.", "undoped_gap_eV": 5.445, "conduction_edge": {"shift_eV": 0.253, "weight_kept_percent": 92, "on_the_dopant_percent": 9.8}, "valence_edge": {"note": "It isn't well defined, since the dopant spreads its weight over levels that lie well apart.", "split_between": [{"shift_eV": -0.999, "weight_percent": 29}, {"shift_eV": 0.524, "weight_percent": 62}]}, "impurity_bands_in_the_gap": [{"mean_eV": 0.13, "range_eV": [-0.24, 0.52], "filled_percent": 60, "on_the_dopant_percent": 18, "on_its_neighbours_percent": 41, "can_hold_electrons": 2}], "energies_looked_at_eV": [-1.3, 9.2]}, "LAK, a meta-GGA made for gaps and bonding": {"k_mesh": "6×6×6, shifted off Γ", "spin": "It was started with a moment, and lost it.", "outcome": "The dopant mixes so strongly with the host's valence band that its holes are neither clearly free nor clearly bound, so they are given no number, Fermi level or mass.", "undoped_gap_eV": 5.528, "conduction_edge": {"shift_eV": 0.207, "weight_kept_percent": 93, "on_the_dopant_percent": 9.2}, "valence_edge": {"note": "It isn't well defined, since the dopant spreads its weight over levels that lie well apart.", "split_between": [{"shift_eV": -0.967, "weight_percent": 31}, {"shift_eV": 0.567, "weight_percent": 59}]}, "impurity_bands_in_the_gap": [{"mean_eV": 0.19, "range_eV": [-0.15, 0.57], "filled_percent": 60, "on_the_dopant_percent": 19, "on_its_neighbours_percent": 41, "can_hold_electrons": 2}], "energies_looked_at_eV": [-1.3, 9.2]}}, "run_times": ["PBEsol relaxation of a doped cell in VASP, 6 runs (64 atoms): 114 to 234 s each on 8 vCPUs (AMD EPYC, Intel Xeon).", "r²SCAN relaxation of a doped cell in VASP, 2 runs (32 to 64 atoms): 320 to 430 s each on 8 vCPUs (AMD EPYC).", "r²SCAN relaxation of a doped cell in VASP (64 atoms): 1,635 s on 32 vCPUs (AMD EPYC).", "r²SCAN stress of the doped cell in VASP (32 atoms): 413 s on 8 vCPUs (AMD EPYC).", "r²SCAN stress of the undoped cell in VASP (32 atoms): 219 s on 8 vCPUs (AMD EPYC).", "r²SCAN bands of the doped cell in VASP (32 atoms): 239 s on 8 vCPUs (Intel Xeon).", "r²SCAN bands of the undoped cell in VASP (32 atoms): 164 s on 8 vCPUs (Intel Xeon).", "r²SCAN bands of the undoped cell with carriers in a uniform background in VASP (32 atoms): 155 s on 8 vCPUs (Intel Xeon).", "TASK bands of the doped cell in VASP (32 atoms): 319 s on 8 vCPUs (Intel Xeon).", "TASK bands of the undoped cell in VASP (32 atoms): 114 s on 8 vCPUs (Intel Xeon).", "TASK bands of the undoped cell with carriers in a uniform background in VASP (32 atoms): 86 s on 8 vCPUs (AMD EPYC).", "LAK bands of the doped cell in VASP (32 atoms): 305 s on 8 vCPUs (Intel Xeon).", "LAK bands of the undoped cell in VASP (32 atoms): 155 s on 8 vCPUs (AMD EPYC).", "LAK bands of the undoped cell with carriers in a uniform background in VASP (32 atoms): 156 s on 8 vCPUs (AMD EPYC).", "HSE06 bands of the doped cell in VASP (32 atoms): 874 s on 32 vCPUs (AMD EPYC).", "HSE06 bands of the undoped cell in VASP (32 atoms): 509 s on 16 vCPUs (AMD EPYC).", "HSE06 bands of the undoped cell with carriers in a uniform background in VASP (32 atoms): 337 s on 16 vCPUs (Intel Xeon)."]}